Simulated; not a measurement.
{"compound": "Zr(C12H24N3)2Cl2", "formula": "C24H48Cl2N6Zr", "g_per_mol": 582.8, "ligands_with_charges_guessed_from_their_bond_lengths": {"C12H24N3": "CC(C)N=C([N-]C(C)C)N1CCCCC1, bound by 2 N in the start", "Cl": "[Cl-], bound by 1 Cl in the start"}, "crystal": "This packing is hypothetical. The start is the measured structure of Ti(C12H24N3)2Cl2 (at 193 K, Wang et al., 2011, doi:10.1107/S1600536810053262; COD 2228746), with its Ti replaced by Zr. A real crystal of the compound, if there is one, may pack or join in another way, which would probably make it less volatile. As it's used here, it's in P-1 and is made of molecules, with 2 C24H48Cl2N6Zr in a primitive cell.", "method": "Plane-wave PAW DFT in VASP 6.6.1, at 520 eV, without spin–orbit coupling. rev-vdW-DF2 relaxed the crystal, with its cell and in its starting symmetry unless a mode at Γ proved clearly unstable, and the free molecule. r²SCAN-D4, r²SCAN+rVV10 and, in all but the dearest crystals, PBE0-D4 are single points on those structures. The compound is taken to stay this crystal and to evaporate whole: melting, other crystal forms, the loss of a ligand and decomposition weren't calculated, so a value doesn't show that it can be sublimed. Each molecule is in a cube that keeps it over 9 Å from its images, with a dipole correction. The crystal's k-mesh is 2×2×2 for its energies, in a primitive cell of 8.2×13.5×13.5 Å, and repeats over at least 10.5 Å for its relaxation. PBE0's exact exchange is cut off at 7 Å in both phases. No larger or smaller molecule was tried in the vapour. Its vibrations weren't calculated, so it has no vapour pressure, and the crystal's stability is untested.", "known_errors": ["In a check against measurements, rev-vdW-DF2 met our marks for enthalpies and temperatures, but missed our mark for changes between like compounds. They're mostly halides, carbonyls, cyclopentadienyls and β-diketonates, with no amide or alkoxide. Some vibrations, single points and gases' shapes were redone after its first scores.", "On 69 measured crystals the enthalpy's mean error was 13% in rev-vdW-DF2, 13% in r²SCAN-D4, 19% in r²SCAN+rVV10 and 11% in PBE0-D4, with biases of +8%, +3%, +17% and +3%. Part of that is the measurements', as two of one compound differ by 13% on average, in the 39 that have several. In rev-vdW-DF2 the change between 92 like pairs was off by 14 kJ/mol (81% of its mean size), with the right sign in 40 of the 53 changes of 10 kJ/mol or more.", "On 29, the kelvins at which a measured pressure is reached were off by 8%, 12%, 8% and 12%, in that order of methods, and the pressures by a mean 1.0, 1.6, 1.0 and 1.7 powers of ten. For the 16 metal-organics, hypothetical packings included, log10 of the calculated pressure over the measured one averaged +1.2, +1.9, +0.1 and +2.4, and 9 M(acac)3's entropies of sublimation were 12 to 20% too high, which r²SCAN+rVV10's high enthalpies offset.", "Hypothetical packings were off by 24% in 25 enthalpies and 15% in 6 temperatures, in rev-vdW-DF2. The worst temperature, ZrBr4's, was off by -44%.", "A second DFT program, our DFT code, repeated 44 early crystals' static energies on the same structures. It differed by a mean 1.5% in r²SCAN+rVV10, but was always lower in rev-vdW-DF2: by 4 to 7% for compounds with carbon, and by up to 18% for halides.", "In small crystals, 680 eV (six tested) or finer grids (five) moved the static energies by 0.6% at most. Another 3 Å on the least vacuum and the mesh's least repeat (eleven) moved them by up to 0.3%, or 2% in SbI3. A larger cell for the vibrations moved six crystals' entropies by up to 1.6%, and their lowest optical modes by up to 7%, but in 39 whose first cell had forces of over 0.04 eV/Å it moved the entropy by up to 6%, and in 17 of those a low mode by 10 to 58%. ", "For a random 30 early molecules of over 35 atoms, a longer search of the gas's shapes, from another seed, gained at most 0.6 kJ/mol (0.3% of the static energy). "], "spin": {"net_unpaired_electrons": "0", "about": "No other spin of the crystal's own molecule was calculated."}, "sublimation": [{"change": "Zr(C12H24N3)2Cl2, crystal → Zr(C12H24N3)2Cl2, gas", "static_energy_kJ_per_mol": {"rev-vdW-DF2": 183.1, "r²SCAN-D4": 158.5, "r²SCAN+rVV10": 188.2, "PBE0-D4": 150.3, "range": "37.9 kJ/mol, 22% of their mean size"}, "enthalpy_at_298_K_kJ_per_mol_guessed_as_2RT_less": {"rev-vdW-DF2": 178.1, "r²SCAN-D4": 153.6, "r²SCAN+rVV10": 183.2, "PBE0-D4": 145.3, "range": "37.9 kJ/mol, 23% of their mean size"}}], "parts_of_the_first_static_energy_kJ_per_mol": {"parting_the_rigid_molecules_in_rev-vdW-DF2": 193.6, "their_relaxing_in_the_gas_in_rev-vdW-DF2": -10.5, "the_D4_term_of_r²SCAN-D4": 101.5, "the_D4_term_of_PBE0-D4": 158.8}, "in_rev-vdW-DF2": {"mean_bonds_Å": {"relaxed_crystal": {"Zr–Cl": 2.46, "Zr–N": 2.227}, "gas": {"Zr–Cl": 2.425, "Zr–N": 2.242}}, "crystal": {"density_g_per_cm3": 1.345, "short_contacts_between_molecules_Å": {"H···H": 2.07, "Cl···H": 2.72, "C···H": 2.78}, "space_group": "P-1", "hall_symbol": "-P 1", "cell_Å_and_degrees": [8.218, 13.496, 13.512, 86.089, 75.821, 82.317], "fractional_sites": "Zr 0.0089 0.2172 0.2336; Cl 0.9343 0.2257 0.0674; Cl 0.7299 0.1751 0.3291; N 0.3512 0.9956 0.3033; N 0.1268 0.5016 0.2016; N 0.1682 0.0749 0.2012; N 0.1497 0.1444 0.3494; N 0.2034 0.3230 0.1815; N 0.9469 0.3763 0.2768; C 0.9844 0.9573 0.1710; C 0.2371 0.9979 0.0326; C 0.0749 0.1675 0.5328; C 0.2657 0.2804 0.4149; C 0.4524 0.2263 0.0771; C 0.2957 0.3702 0.9962; C 0.6536 0.4582 0.3076; C 0.7901 0.4108 0.4543; C 0.5031 0.9727 0.2205; C 0.3641 0.9501 0.4028; C 0.0133 0.5771 0.1599; C 0.2942 0.5305 0.1947; C 0.5558 0.8603 0.2092; C 0.4089 0.8366 0.3941; C 0.9906 0.6766 0.2118; C 0.2767 0.6285 0.2492; C 0.5716 0.8107 0.3122; C 0.1627 0.7108 0.2068; C 0.1655 0.9844 0.1473; C 0.2128 0.1747 0.4340; C 0.3494 0.3292 0.0937; C 0.8201 0.4459 0.3417; C 0.2266 0.0697 0.2875; C 0.0946 0.4032 0.2185; H 0.9367 0.9433 0.2538; H 0.9796 0.8901 0.1304; H 0.8999 0.0191 0.1461; H 0.1636 0.0614 0.0015; H 0.3696 0.0131 0.0158; H 0.2316 0.9301 0.9931; H 0.1135 0.1939 0.5980; H 0.0456 0.0899 0.5507; H 0.9581 0.2141 0.5243; H 0.3674 0.2840 0.3451; H 0.3126 0.3008 0.4798; H 0.1581 0.3359 0.4067; H 0.4928 0.1975 0.1467; H 0.5671 0.2316 0.0155; H 0.3779 0.1726 0.0562; H 0.2113 0.3217 0.9768; H 0.4078 0.3723 0.9319; H 0.2284 0.4467 0.0052; H 0.6727 0.4816 0.2262; H 0.5607 0.5147 0.3530; H 0.6004 0.3864 0.3180; H 0.7475 0.3360 0.4651; H 0.6921 0.4634 0.5017; H 0.9064 0.4077 0.4818; H 0.6071 0.0073 0.2387; H 0.4797 0.0097 0.1496; H 0.2432 0.9676 0.4589; H 0.4644 0.9804 0.4298; H 0.0693 0.5891 0.0769; H 0.8925 0.5480 0.1666; H 0.3633 0.5406 0.1136; H 0.3666 0.4706 0.2310; H 0.4617 0.8266 0.1804; H 0.6767 0.8486 0.1512; H 0.4208 0.8041 0.4695; H 0.3033 0.8053 0.3749; H 0.9213 0.6681 0.2926; H 0.9133 0.7327 0.1741; H 0.2233 0.6151 0.3317; H 0.4039 0.6510 0.2408; H 0.6777 0.8382 0.3348; H 0.6026 0.7288 0.3064; H 0.2230 0.7295 0.1262; H 0.1467 0.7797 0.2493; H 0.2437 0.9222 0.1769; H 0.3268 0.1241 0.4410; H 0.4343 0.3790 0.1109; H 0.8680 0.5193 0.3355"}, "gas": {"Zr(C12H24N3)2Cl2": {"search": "The learned potential OrbMol-v2 relaxed 40 shaken starts, with any groups turned, and no other isomer tried. DFT relaxed the shape that it has in the crystal's start, and the potential's lowest. The second ended lower, by 0.6 kJ/mol.", "ligand_atoms_at_bonding_distance": "Zr has 2 Cl and 4 N", "dipole_D": 7.63, "structure_Å": "Zr 1.092 -0.010 -0.130; Cl 2.708 1.632 0.635; Cl 2.593 -1.425 -1.400; N -0.565 -2.649 2.502; N -1.356 2.639 -2.030; N 1.010 -0.922 1.901; N -0.369 -1.678 0.306; N -0.614 1.454 -0.046; N 0.281 0.877 -2.008; C 3.338 -1.601 2.364; C 2.124 -0.023 3.920; C -1.392 -3.257 -1.278; C -2.558 -1.097 -0.697; C -0.962 1.803 2.342; C -0.358 3.762 0.877; C 1.717 1.122 -3.990; C -0.026 -0.698 -3.888; C -0.744 -4.074 2.234; C -0.774 -2.262 3.894; C -0.749 3.652 -2.897; C -2.722 2.934 -1.610; C -2.121 -4.568 2.682; C -2.183 -2.668 4.336; C -1.597 3.909 -4.142; C -3.608 3.141 -2.843; C -2.394 -4.172 4.137; C -3.040 4.236 -3.749; C 1.983 -1.211 2.967; C -1.639 -2.213 -0.184; C -1.098 2.420 0.950; C 0.331 0.730 -3.464; C 0.021 -1.785 1.587; C -0.582 1.695 -1.370; H 3.231 -2.456 1.679; H 4.042 -1.882 3.165; H 3.773 -0.763 1.800; H 2.472 0.865 3.370; H 1.165 0.225 4.402; H 2.857 -0.250 4.709; H -2.344 -3.682 -1.633; H -0.757 -4.080 -0.917; H -0.875 -2.798 -2.133; H -2.762 -0.363 0.097; H -3.514 -1.525 -1.039; H -2.094 -0.567 -1.543; H -1.490 0.837 2.394; H -1.392 2.479 3.098; H 0.095 1.628 2.590; H 0.719 3.610 1.043; H -0.741 4.450 1.649; H -0.489 4.246 -0.102; H 1.992 2.142 -3.681; H 1.741 1.072 -5.090; H 2.479 0.436 -3.591; H 0.665 -1.421 -3.428; H 0.044 -0.797 -4.983; H -1.055 -0.950 -3.588; H 0.037 -4.636 2.794; H -0.569 -4.261 1.168; H -0.627 -1.176 3.978; H -0.037 -2.757 4.561; H -0.662 4.601 -2.323; H 0.271 3.340 -3.150; H -2.759 3.849 -0.978; H -3.092 2.089 -1.015; H -2.898 -4.130 2.030; H -2.172 -5.662 2.558; H -2.324 -2.391 5.394; H -2.924 -2.101 3.744; H -1.583 3.013 -4.788; H -1.150 4.736 -4.719; H -3.671 2.190 -3.400; H -4.628 3.397 -2.511; H -1.700 -4.723 4.800; H -3.414 -4.465 4.431; H -3.061 5.202 -3.208; H -3.667 4.362 -4.645; H 1.627 -2.084 3.541; H -2.165 -2.695 0.659; H -2.175 2.609 0.789; H -0.427 1.396 -3.911"}}}, "run_times": ["r²SCAN single point on a molecule, to choose its spin, in VASP (81 atoms): 109 s on 32 vCPUs (AMD EPYC).", "rev-vdW-DF2 relaxation of a crystal and its cell in VASP (162 atoms): 1,278 s on 16 vCPUs (Intel Xeon).", "single points on a crystal, up to r²SCAN+rVV10, in VASP (162 atoms): 1,118 s on 16 vCPUs (Intel Xeon).", "single points on a crystal, up to PBE0, in VASP (162 atoms): 11,700 s on 32 vCPUs (Intel Xeon).", "rev-vdW-DF2 single point on a molecule in its crystal's shape, in VASP (81 atoms): 258 s on 32 vCPUs (AMD EPYC).", "a search of a molecule's shapes, with the learned potential OrbMol-v2 (81 atoms): 442 s on 8 vCPUs (AMD EPYC).", "rev-vdW-DF2 relaxation of a molecule in VASP, 2 runs (81 atoms): 1,083 to 2,436 s each on 32 vCPUs (AMD EPYC, Intel Xeon).", "single points on a molecule, up to r²SCAN+rVV10, in VASP (81 atoms): 738 s on 32 vCPUs (AMD EPYC).", "single points on a molecule, up to PBE0, in VASP (81 atoms): 427 s on 32 vCPUs (AMD EPYC)."]}